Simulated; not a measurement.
{"formula": "KNi2P2", "space_group": "C2/m", "property": "relaxed structure and formation energy", "method": {"name": "r²SCAN", "program": "dft", "known_error": "On compounds other than oxides and halides in our tests, it missed measured formation enthalpies by 0.06 eV per atom and volumes by 1.6% on average. Its competing phases and elements may have used any of our builds. Put on one zero, their energies agreed within 0.13 meV per atom in nine of ten, but about one magnetic run in fifty ended in another state."}, "notes": ["A learned potential took the relaxation's first steps, and DFT finished it. No distortion of lower symmetry was looked for, except any that an order of spins or orbitals brings, so the crystal may be unstable against one.", "The hull is built from a list of measured and predicted phases of these elements, in the same method. Most of those were relaxed by a learned potential and then loosely by DFT, which in a few left the potential's cell as it was.", "In our tests the cohesive energies of 22 transition metals missed by 0.4 eV per atom on average, and a compound carries its elements' errors in proportion.", "The states at the Fermi level are averaged over about 0.1 eV.", "The formation energy is relative to bcc K, ferromagnetic fcc Ni and black P (measured enthalpies usually start from red P or else from white P, which lies higher)."], "values": {"formation_energy_eV_per_atom": -0.599, "energy_above_hull_meV_per_atom": 0, "cohesive_energy_eV_per_atom": 3.98, "band_gap_eV": 0.0, "states_at_fermi_level_per_eV_per_atom": 0.28, "unenhanced_sommerfeld_coefficient_mJ_per_K2_per_mol_of_atoms": 0.65, "density_g_per_cm3": 3.84, "volume_Å3_per_atom": 18.9, "magnetic_order": "none", "dimensions_of_bonding": 3, "is_polar": false, "nearest_neighbours_Å": {"Ni–P": 2.2, "K–P": 3.27}, "neighbours": {"K": "10 P at 3.27 to 3.90 Å and 4 Ni at 3.43 Å [4 more Ni at 3.84 Å]", "Ni": "4 P (2 at 2.20 and 2 at 2.22 Å) and 3 Ni (1 at 2.52 and 2 at 2.59 Å) [NiP₄, with angles of 68, 108, 110 and 129°]", "P": "4 Ni (2 at 2.20 and 2 at 2.22 Å), 1 P at 2.50 Å and 5 K at 3.27 to 3.90 Å"}, "shortest_distances_of_other_pairs_Å": {"K–K": 4.0}, "lowest_mixture_of_other_formulas": [{"formula": "KNi5P3", "space_group": "Cmcm", "share_of_atoms": 0.692, "formation_energy_eV_per_atom": -0.549, "structure_is_by_analogy": true}, {"formula": "K2P3", "space_group": "Fddd", "share_of_atoms": 0.231, "formation_energy_eV_per_atom": -0.568, "structure_is_from": "the Materials Project"}, {"formula": "K2NiP2", "space_group": "Cmcm", "share_of_atoms": 0.077, "formation_energy_eV_per_atom": -0.585, "structure_is_from": "the Materials Project"}], "energy_above_that_mixture_meV_per_atom": -43}, "structure": {"cell": {"a": 5.05, "b": 6.198, "c": 6.377, "beta": 108.73}, "sites": [["K", "2a", 0, 0, 0], ["Ni", "4h", 0, 0.203, 0.5], ["P", "4i", 0.3717, 0, 0.638]], "relaxed_in": "r²SCAN", "before_relaxation": {"source": "a calculated one from the Alexandria database", "space_group": "C2/m", "cell": {"a": 5.074, "b": 6.266, "c": 6.434, "beta": 108.69}, "sites": [["K", "2a", 0, 0, 0], ["Ni", "4h", 0, 0.2026, 0.5], ["P", "4i", 0.374, 0, 0.6394]]}}, "notes_on_the_results": {"notes": ["Through its 4 P, Ni shares edges with 4 Ni, and corners with 4 Ni (Ni–P–Ni 129°). That count leaves out K.", "Another structure of this formula, one built by analogy with a form of KFe₂P₂, in space group I4/mmm, lies 31 meV per atom above the crystal.", "The relaxed crystal is itself among the listed phases, one from Alexandria.", "No lower state came from starting with parallel spins."]}, "run_times": {"relaxation_and_ground_state": ["The learned potential PET-OMat, first guess at the structure, which DFT may not use (5 atoms): 10 s on 4 vCPUs (AMD EPYC).", "r²SCAN single point, 5 runs (5 atoms): from 4 s (96 k-points, spin-polarised) to 12 s (960 k-points) on 4 vCPUs (AMD EPYC), summing to 36 s.", "r²SCAN relaxation, 2 runs (5 atoms): 11 s (384 k-points, 6 steps) and 12 s (960 k-points, 5 steps) on 16 vCPUs (Intel Xeon).", "r²SCAN single point with band energies (5 atoms, 480 k-points, bands at 632 k-points): 6 s on 16 vCPUs (Intel Xeon).", "Together these used 11 vCPU-minutes."]}}